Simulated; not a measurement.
{"formula": "Cu5InP", "space_group": "P4/mmm", "property": "relaxed structure and formation energy", "method": {"name": "r²SCAN", "program": "dft", "known_error": "On alloys and other crystals with few anions or none in our tests, it missed measured formation enthalpies by 0.05 eV per atom and volumes by 1.5% on average. Its competing phases and elements may have used any of our builds. Put on one zero, their energies agreed within 0.13 meV per atom in nine of ten, but about one magnetic run in fifty ended in another state."}, "notes": ["A learned potential took the relaxation's first steps, and DFT finished it. No distortion of lower symmetry was looked for, except any that an order of spins or orbitals brings, so the crystal may be unstable against one.", "The hull is built from a list of measured and predicted phases of these elements, in the same method. Most of those were relaxed by a learned potential and then loosely by DFT, which in a few left the potential's cell as it was.", "In our tests the cohesive energies of 22 transition metals missed by 0.4 eV per atom on average, and a compound carries its elements' errors in proportion.", "The states at the Fermi level are averaged over about 0.1 eV.", "A label such as Cu1 counts that element's sites, in the structure's order.", "Our list of phases has no other structure of this formula, so none was compared."], "values": {"formation_energy_eV_per_atom": -0.031, "energy_above_hull_meV_per_atom": 77, "cohesive_energy_eV_per_atom": 3.64, "band_gap_eV": 0.0, "states_at_fermi_level_per_eV_per_atom": 0.27, "unenhanced_sommerfeld_coefficient_mJ_per_K2_per_mol_of_atoms": 0.64, "density_g_per_cm3": 8.04, "volume_Å3_per_atom": 13.68, "magnetic_order": "none", "dimensions_of_bonding": 3, "is_polar": false, "nearest_neighbours_Å": {"Cu–P": 2.34, "Cu–Cu": 2.59, "Cu–In": 2.69}, "neighbours": {"Cu1": "8 Cu at 2.69 Å and 4 In at 2.75 Å", "Cu2": "2 P at 2.34 Å (113° apart), 7 Cu (1 at 2.59, 2 at 2.69 and 4 at 2.75 Å) and 2 In at 2.69 Å", "In": "12 Cu (8 at 2.69 and 4 at 2.75 Å) [cuboctahedron]", "P": "8 Cu at 2.34 Å [PCu₈ cube]"}, "shortest_distances_of_other_pairs_Å": {"In–In": 3.89}, "lowest_mixture_of_other_formulas": [{"formula": "Cu", "share_of_atoms": 0.714}, {"formula": "InP", "space_group": "F-43m", "share_of_atoms": 0.286, "formation_energy_eV_per_atom": -0.378, "structure_is_from": "the Materials Project"}], "energy_above_that_mixture_meV_per_atom": 77}, "structure": {"cell": {"a": 3.891, "c": 6.324}, "sites": [["Cu", "1a", 0, 0, 0], ["Cu", "4i", 0, 0.5, 0.2949], ["In", "1c", 0.5, 0.5, 0], ["P", "1b", 0, 0, 0.5]], "relaxed_in": "r²SCAN", "before_relaxation": {"source": "a calculated one from the Alexandria database", "space_group": "P4/mmm", "cell": {"a": 3.92, "c": 6.438}, "sites": [["Cu", "1a", 0, 0, 0], ["Cu", "4i", 0, 0.5, 0.2962], ["In", "1c", 0.5, 0.5, 0], ["P", "1b", 0, 0, 0.5]]}}, "notes_on_the_results": {"notes": ["The formation energy is relative to fcc Cu, tetragonal In and black P (measured enthalpies usually start from red P or else from white P, which lies higher).", "No lower state came from starting with parallel spins."]}, "run_times": {"relaxation_and_ground_state": ["The learned potential PET-MAD, first guess at the structure, which DFT may not use (7 atoms): 15 s on 4 vCPUs (AMD EPYC).", "r²SCAN single point, 5 runs (7 atoms): from 4 s (100 k-points, spin-polarised) to 7 s (968 k-points) on 4 vCPUs (AMD EPYC), summing to 27 s.", "r²SCAN relaxation (7 atoms, 384 k-points, 5 steps): 8 s on 4 vCPUs (AMD EPYC).", "r²SCAN single point with band energies (7 atoms, 490 k-points, bands at 209 k-points): 8 s on 4 vCPUs (AMD EPYC).", "Together these used 3.9 vCPU-minutes."]}}